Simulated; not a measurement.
{"formula": "RhIr2B2", "space_group": "P2_1/m", "property": "relaxed structure and formation energy", "method": {"name": "r²SCAN", "program": "our DFT code", "known_error": "On alloys and other crystals with few anions or none in our tests, it missed measured formation enthalpies by 0.05 eV per atom and volumes by 1.5% on average. Its competing phases and elements may have used any of our builds. Put on one zero, their energies agreed within 0.13 meV per atom in nine of ten, but about one magnetic run in fifty ended in another state."}, "notes": ["A learned potential took the relaxation's first steps, and DFT finished it. No distortion of lower symmetry was looked for, except any that an order of spins or orbitals brings, so the crystal may be unstable against one.", "The values with spin–orbit coupling rest on a further run, with no atom moved. All the others leave it out. In our tests on six compounds, our DFT code and VASP differed by 0.01 eV per atom on average in the coupling's effect on the formation energy.", "The hull is built from a list of measured and predicted phases of these elements, in the same method. Most of those were relaxed by a learned potential and then loosely by DFT, which in a few left the potential's cell as it was.", "In our tests the cohesive energies of 22 transition metals missed by 0.4 eV per atom on average, and a compound carries its elements' errors in proportion.", "The states at the Fermi level are averaged over about 0.1 eV.", "A label such as Ir1 counts that element's sites, in the structure's order.", "The formation energy is relative to fcc Rh, fcc Ir and α-rhombohedral B.", "Our list of phases has no other structure of this formula, so none was compared."], "structure": {"cell": {"a": 4.114, "b": 3.535, "c": 7.96, "beta": 99.6}, "sites": [["Rh", "2e", 0.2303, 0.25, 0.4629], ["Ir", "2e", 0.5386, 0.25, 0.7954], ["Ir", "2e", 0.9389, 0.25, 0.1423], ["B", "2e", 0.4003, 0.25, 0.0473], ["B", "2e", 0.9971, 0.25, 0.6795]], "relaxed_in": "r²SCAN", "before_relaxation": {"source": "a calculated one from the Alexandria database", "space_group": "P2_1/m", "cell": {"a": 4.148, "b": 3.56, "c": 8.025, "beta": 100.15}, "sites": [["Rh", "2e", 0.23, 0.25, 0.4631], ["Ir", "2e", 0.5398, 0.25, 0.796], ["Ir", "2e", 0.9358, 0.25, 0.1407], ["B", "2e", 0.3954, 0.25, 0.0459], ["B", "2e", 0.9958, 0.25, 0.6795]]}}, "values": {"formation_energy_eV_per_atom": -0.205, "energy_above_hull_meV_per_atom": 91, "cohesive_energy_eV_per_atom": 6.62, "band_gap_eV": 0.0, "states_at_fermi_level_per_eV_per_atom": 0.52, "unenhanced_sommerfeld_coefficient_mJ_per_K2_per_mol_of_atoms": 1.22, "density_g_per_cm3": 14.81, "volume_Å3_per_atom": 11.41, "magnetic_order": "none", "formation_energy_with_spin_orbit_eV_per_atom": -0.185, "band_gap_with_spin_orbit_eV": 0.0, "states_at_fermi_level_with_spin_orbit_per_eV_per_atom": 0.52, "dimensions_of_bonding": 3, "is_polar": false, "nearest_neighbours_Å": {"Rh–B": 2.11, "B–B": 2.14, "Ir–B": 2.16}, "neighbours": {"Rh": "3 B (1 at 2.11 and 2 at 2.22 Å), 4 Ir (1 at 2.63, 1 at 2.74 and 2 at 2.98 Å) and 4 Rh (2 at 2.73 and 2 at 2.82 Å)", "Ir1": "5 B at 2.16 to 2.26 Å, 3 Rh (1 at 2.74 and 2 at 2.98 Å) and 5 Ir (2 at 2.75, 2 at 2.76 and 1 at 2.97 Å)", "Ir2": "6 B (4 at 2.16 to 2.25 and 2 at 2.58 Å), 1 Rh at 2.63 Å and 7 Ir at 2.75 to 2.98 Å", "B1": "2 B at 2.14 Å and 7 Ir (5 at 2.16 to 2.22 and 2 at 2.58 Å)", "B2": "3 Rh (1 at 2.11 and 2 at 2.22 Å) and 4 Ir (1 at 2.23, 2 at 2.25 and 1 at 2.26 Å)"}, "lowest_mixture_of_other_formulas": [{"formula": "Ir2B", "space_group": "P2_1/m", "share_of_atoms": 0.6, "formation_energy_eV_per_atom": -0.202, "structure_is_from": "our own calculations"}, {"formula": "RhB", "space_group": "P6_3/mmc", "share_of_atoms": 0.4, "formation_energy_eV_per_atom": -0.435, "structure_is_from": "the Materials Project"}], "energy_above_that_mixture_meV_per_atom": 91}, "notes_on_the_results": {"notes": ["No lower state came from starting with parallel or opposed spins."]}, "run_times": {"relaxation_and_ground_state": ["The learned potential PET-MAD, first guess at the structure, which DFT may not use (10 atoms): 18 s on 4 vCPUs (AMD EPYC).", "Our DFT code, r²SCAN single point, 6 runs (10 atoms): from 7 s (105 k-points, spin-polarised) to 17 s (320 k-points, light settings) on 4 vCPUs, summing to 73 s.", "Our DFT code, r²SCAN single point, 9 runs: from 4 s (10 atoms, 288 k-points, spin-polarised, light settings) to 30 s (20 atoms, 160 k-points, spin-polarised, light settings) on 16 vCPUs, summing to 2.5 min.", "Our DFT code, r²SCAN relaxation (10 atoms, 360 k-points, 8 steps): 16 s on 16 vCPUs (Intel Xeon).", "Our DFT code, r²SCAN single point with band energies (10 atoms, 384 k-points, bands at 542 k-points): 28 s on 16 vCPUs (Intel Xeon).", "Our DFT code, r²SCAN single point with density of states (10 atoms, 144 k-points, 1,152-point k-mesh for the density of states): 5 s on 16 vCPUs (AMD EPYC).", "Our DFT code, r²SCAN+SOC single point with density of states (10 atoms, 144 k-points, 1,152-point k-mesh for the density of states): 34 s on 16 vCPUs (Intel Xeon).", "Together these used 67 vCPU-minutes."]}}